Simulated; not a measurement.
{"formula": "BaLaCrTiO6", "space_group": "F-43m", "property": "altermagnetism and spin splitting", "method": {"name": "r²SCAN+U (U = 1 eV on Cr and 1.4 eV on Ti)", "program": "dft", "known_error": "Its classing of a given order agreed with a second analysis for all 137 antiferromagnets in our tests, so it is as sure as the calculated order and structure."}, "notes": ["These values belong to the calculated collinear order, which may well not be the real one, and another order would have others.", "The remaining notes are on the crystal's structure and ground state.", "In our tests on oxides, the gap in r²SCAN with a U missed measured ones by 0.5 eV on average, and was about as often too wide as too narrow.", "r²SCAN+U can choose the wrong magnetic order, or give one to a crystal that really has none."], "values": {"is_altermagnet": false, "largest_spin_moment_within_a_sphere_μB": 2.36}, "structure": {"cell": {"a": 7.877}, "sites": [["Ba", "4a", 0, 0, 0], ["La", "4b", 0.5, 0.5, 0.5], ["Cr", "4c", 0.25, 0.25, 0.25], ["Ti", "4d", 0.75, 0.75, 0.75], ["O", "24g", 0.5016, 0.25, 0.25]], "relaxed_in": "r²SCAN+U (U = 1 eV on Cr and 1.4 eV on Ti)", "starting_structure": "a calculated one from the Materials Project"}, "ground_state": {"method": "r²SCAN+U", "program": "dft", "energy_above_hull_meV_per_atom": 37, "magnetic_order": "antiferromagnetic"}, "notes_on_the_results": {"notes": ["In the calculated order, spins are opposed in 2/3 of the Cr–Cr pairs at 5.57 Å and in none at 7.88 Å. The real crystal's pattern can be another.", "It isn't an altermagnet, since a translation takes one spin's atoms to the other's, which makes the two spins' bands the same at every k-point. None of the orders that were searched is one."]}}